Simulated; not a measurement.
{"formula": "GdTa4O12", "space_group": "Pm", "property": "band gap", "method": {"name": "HSE06, without phonons or spin–orbit coupling, but for the values that name the coupling", "program": "dft", "known_error": "We have no test on such magnets, and in our tests on 44 magnetic insulators of 3d metals HSE06 missed the measured gap by 0.7 eV on average."}, "notes": ["The least direct gap is taken within one spin.", "That is with the moments along c, and is only an estimate, since a magnet's band edges may be other states in the two methods.", "Coordinates of k are in the reciprocal axes of the conventional cell.", "The remaining notes are on the crystal's structure and ground state.", "r²SCAN can choose the wrong magnetic order, or give one to a crystal that really has none."], "caution": "The crystal's structure or ground state is in some doubt; see the notes after the results.", "values": {"band_gap_eV": 1.5, "gap_type": "indirect", "valence_top_at": "Γ", "conduction_bottom_at": "zone-boundary point k = (0.5, 0, 0)", "least_direct_gap_eV": 1.57, "least_direct_gap_at": "zone-boundary point k = (0.5, 0, 0)", "band_gap_with_spin_orbit_eV": 1.5}, "structure": {"cell": {"a": 5.4, "b": 7.863, "c": 5.457, "beta": 90.64}, "sites": [["Gd", "1a", 0, 0, 0], ["Ta", "2c", 0.0021, 0.2688, 0.5303], ["Ta", "2c", 0.5001, 0.2567, 0.0361], ["O", "1a", 0.5735, 0, 0.0622], ["O", "1a", 0.9477, 0, 0.5338], ["O", "1b", 0.0916, 0.5, 0.5447], ["O", "1b", 0.4495, 0.5, 0.0143], ["O", "2c", 0.2049, 0.2065, 0.2521], ["O", "2c", 0.2598, 0.1956, 0.7758], ["O", "2c", 0.7143, 0.2812, 0.3278], ["O", "2c", 0.7888, 0.2527, 0.8262]], "relaxed_in": "r²SCAN", "starting_structure": "a calculated one from the Materials Project"}, "ground_state": {"method": "r²SCAN", "program": "dft", "energy_above_hull_meV_per_atom": 98, "band_gap_eV": 0.33, "band_gap_with_spin_orbit_eV": 0.33, "magnetic_order": "ferromagnetic", "kind_of_order_is_decided_in_this_method": false}, "notes_on_the_results": {"notes": ["Both edges belong to the minority spin.", "Spin–orbit coupling doesn't change the gap in r²SCAN on this structure, and so is taken not to change HSE06's.", "The remaining notes are on the crystal's structure and ground state.", "The crystal's relaxation began in space group Amm2 with 17 atoms in the primitive cell, and didn't keep that symmetry.", "The magnetic order is undecided, since the lowest states are too close to rank with confidence.", "The gap depends on the order: in r²SCAN and on the same k-points, another state, with opposed spins and no net moment, has a gap that is 0.07 eV wider."]}, "run_times": {"this_property": ["HSE06 single point with band energies (17 atoms, 32 k-points, bands at 2 k-points, spin-polarised): 98 s on 16 vCPUs (AMD EPYC)."]}}